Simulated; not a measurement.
{"formula": "Rh5CuZn2B2", "space_group": "P4/mbm", "property": "plasma frequency and Fermi velocity", "method": {"name": "r²SCAN", "program": "The DFT code and BoltzTraP2 26.3.1", "known_error": "In our tests on 28 metals, its plasma frequencies missed the measured ones by 13% in the median and were mostly too high, most of all in the magnets Fe and FeSn, at 1.7 and 2.6 times the measured."}, "notes": ["BoltzTraP2 interpolated the bands from 230 irreducible k-points. The sums over the Fermi surface are at 300 K, without spin–orbit coupling. The plasma frequency is Drude's, unscreened. All electrons are taken to have one mean free path λ, which isn't calculated. Correlations that make electrons heavier are left out."], "values": {"plasma_frequency_eV": 4.59, "rms_fermi_velocity_1e5_m_per_s": 5.15, "resistivity_times_mean_free_path_1e-16_ohm_m2": 12.8, "lowest_plasma_frequency_eV": 2.5, "highest_plasma_frequency_eV": 7.13, "resistivity_times_mean_free_path_along_best_axis_1e-16_ohm_m2": 5.59, "resistivity_times_mean_free_path_along_worst_axis_1e-16_ohm_m2": 35.9}, "structure": {"cell": {"a": 9.248, "c": 2.842}, "sites": [["Rh", "2c", 0, 0.5, 0.5], ["Rh", "8j", 0.0723, 0.2142, 0.5], ["Cu", "2a", 0, 0, 0], ["Zn", "4g", 0.1772, 0.6772, 0], ["B", "4g", 0.3711, 0.8711, 0]], "relaxed_in": "r²SCAN", "starting_structure": "a calculated one from the Alexandria database"}, "ground_state": {"method": "r²SCAN", "program": "dft", "energy_above_hull_meV_per_atom": 36, "magnetic_order": "none"}, "notes_on_the_results": {"notes": ["The plasma frequency is 2.50 eV in the ab plane and 7.13 along c, with a root mean square of 4.59. On their own k-mesh, these sums have 0.37 states per eV and atom at the Fermi level.", "The resistivity times λ is 35.9 × 10⁻¹⁶ Ω m² in the ab plane and 5.59 along c, with a harmonic mean of 12.8."]}, "run_times": {"this_property": ["r²SCAN single point with band energies, 5 runs (20 atoms, 180 k-points): from 16 s (bands at 46 k-points) to 66 s (bands at 320 k-points) on 16 vCPUs (Intel Xeon), summing to 2.9 min.", "BoltzTraP2, band interpolation and Boltzmann transport, 3 runs (20 atoms, 14 bands): from 5 s (46 irreducible k-points) to 7 s (102 irreducible k-points) on 4 vCPUs (Intel Xeon), summing to 18 s.", "Together these used 47 vCPU-minutes."]}}